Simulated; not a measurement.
{"formula": "SnF4", "space_group": "I4/mmm", "property": "a calculation that gave no result", "of": "relaxed structure and ground state", "method": {"name": "AM05", "program": "VASP 6.6.1", "in_general": "The crystal is relaxed with density functional theory in VASP, a plane-wave PAW code, using AM05, a GGA functional, with spin. DFT starts from a learned potential's guess (PET-MAD or PET-OMat) where that lies near the starting structure, and from the starting structure too where the guess goes far. A few collinear magnetic orders are tried wherever a moment survives, and the relaxation keeps the starting symmetry unless such an order lowers it. All this is at 0 K, for perfectly ordered crystals, without zero-point energy, spin–orbit coupling, a Hubbard U or long-range dispersion forces. VASP gives the energies, forces and stresses, and our own optimiser moves the atoms and the cell, with the stress corrected for the finite cutoff."}, "notes": ["Its times may leave out other runs that it had begun."], "structure": {"relaxed_in": null, "starting_structure": "a measured one from the Crystallography Open Database", "before_relaxation": {"space_group": "I4/mmm", "cell": {"a": 4.05, "c": 7.93}, "sites": [["Sn", "2a", 0, 0, 0], ["F", "4c", 0, 0.5, 0], ["F", "4e", 0, 0, 0.237]]}}, "notes_on_the_results": {"notes": ["The electrons did not reach self-consistency."]}, "run_times": {"this_calculation": ["VASP, AM05 single point (5 atoms, 75 k-points, spin-polarised, light settings): 4.9 min on 16 vCPUs (AMD EPYC).", "The learned potential PET-OMat, finite-difference Hessian to precondition DFT's relaxation, 4 runs (5 atoms): 8 to 12 s each on 4 vCPUs (AMD EPYC), summing to 38 s.", "VASP, AM05 relaxation, 3 runs (5 atoms, 75 k-points): from 2.7 min (19 steps) to 17 min (18 steps) on 16 vCPUs (AMD EPYC), summing to 28 min.", "VASP, AM05 relaxation, with its SCF unconverged, 2 runs (5 atoms, 147 k-points): 27 to 52 min each on 16 vCPUs (AMD EPYC).", "VASP, check of an input that wasn't run, unfinished: 1 s on 16 vCPUs (AMD EPYC).", "Together these used 30 vCPU-hours."]}}